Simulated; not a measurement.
{"formula": "CrIr3", "space_group": "Pm-3m", "property": "lattice thermal conductivity", "of": {"temperature_K": 600}, "method": {"name": "the phonons' Boltzmann equation with three-phonon, four-phonon and isotope scattering but none by electrons or spins, and wave-like tunnelling between branches, on forces from r²SCAN", "program": "The DFT code, phono3py 4.13 and FourPhonon 1.3, with our own scripts for the force constants", "known_error": "In our test on six metals, against the lattice's part in published calculations that have the electrons' scattering, three came within 15% and three were about 2 to 4 times too high, and four carbides and nitrides that we checked for their high values were 4 to 9 times too high."}, "notes": ["The conductivity is a mean over directions, for the perfect lattice as it is at 0 K, whether or not that survives to this temperature.", "The force constants were fitted to the forces in 72 randomly displaced supercells, without the long-range forces of Born charges, which need a gap.", "The forces are those of its ferromagnetic order at 0 K. Heat that the spins carry is left out, and so is their scattering of phonons.", "In r²SCAN the crystal has no gap, or one of under 0.1 eV. Heat that electrons carry, which is most of a good metal's, is left out, and so is their scattering of phonons. In our test, InAs, InSb and black phosphorus, whose calculated gaps are under 0.1 eV, came within 13% of their measured conductivities. Cu, TiC and θ-TaN came within 15% of the lattice's part in published calculations that have that scattering, but W was 4 times as high. Al was about 2 to 3.5 times as high as published even without it.", "The strongest bonds set the cubic forces' share, which says little of a loosely held atom.", "The carriers' medians are weighted by the heat that each mode carries, and that of the free path needn't be the product of the other two. These medians follow whichever modes still carry the heat, so more scattering can raise them.", "Branches are counted from the lowest at each wavevector.", "The phonons' mesh has 3,375 wavevectors, and a listed mode's share of the heat is that of all its equivalent wavevectors together. The modes nearest Γ also stand for the longer waves that the mesh misses, so their shares, and those of the lowest frequencies, depend on the mesh. The four-phonon rates are sampled at random, so the lifetime and share of a mode that is scattered mostly that way can be far off.", "Tunnelling between branches is in the conductivity, and is left out of the shares of the heat and of the medians. Tunnelling isn't calculated again for any figure in grains, with one isotope or without four-phonon scattering.", "The grains' walls are taken to scatter every phonon.", "The heat capacity and the diffusivity too are the vibrations' alone.", "The supercells' electrons are smeared by 0.2 eV, which weakens any anomaly that comes from the Fermi surface.", "Wavevectors q are in the reciprocal axes of the conventional cell.", "The values leave out spin–orbit coupling.", "The remaining notes are on the crystal's structure and ground state.", "r²SCAN can give a metal moments that are too large, or that the real one lacks, and can choose the wrong order."], "values": {"conductivity_W_per_m_K": 5.9, "isotopically_pure_conductivity_W_per_m_K": 6.0, "conductivity_in_100_nm_grains_W_per_m_K": 4.8, "lattice_thermal_diffusivity_mm2_per_s": 2.0, "isochoric_heat_capacity_MJ_per_m3_K": 2.96, "heat_carriers": {"median_free_path_nm": 12, "median_speed_km_per_s": 2.3, "median_lifetime_ps": 5.5, "percent_of_heat_capacity_that_carries_half_the_heat": 4.1}, "frequency_below_which_heat_is_carried_cm-1": {"50%": 97, "90%": 165}, "percent_of_heat_by_frequency_cm-1": {"0 to 25": 5, "25 to 50": 15, "50 to 75": 12, "75 to 100": 21, "100 to 125": 15, "125 to 150": 14, "150 to 175": 11, "175 to 200": 1, "200 to 225": 4, "over 225": 2}, "percent_of_heat_by_branch": {"1": 20, "2": 21, "3": 27, "4": 7, "5": 4, "6": 3, "7 to 12": 17}, "modes_that_carry_the_most_heat": [{"branch": 3, "at": "q = (1/15, 0, 0)", "equivalent_wavevectors": 6, "frequency_cm-1": 31, "speed_km_per_s": 5.3, "lifetime_ps": 57, "percent_of_heat": 6.8}, {"branch": 3, "at": "q = (2/15, 1/15, 0)", "equivalent_wavevectors": 24, "frequency_cm-1": 70, "speed_km_per_s": 4.6, "lifetime_ps": 10, "percent_of_heat": 2.5}, {"branch": 1, "at": "q = (1/15, 1/15, 0)", "equivalent_wavevectors": 12, "frequency_cm-1": 24, "speed_km_per_s": 2.8, "lifetime_ps": 41, "percent_of_heat": 2.4}, {"branch": 3, "at": "q = (2/15, 1/15, 1/15)", "equivalent_wavevectors": 24, "frequency_cm-1": 79, "speed_km_per_s": 4.7, "lifetime_ps": 9.3, "percent_of_heat": 2.3}, {"branch": 3, "at": "q = (1/15, 1/15, 0)", "equivalent_wavevectors": 12, "frequency_cm-1": 48, "speed_km_per_s": 5.4, "lifetime_ps": 6.9, "percent_of_heat": 1.5}, {"branch": 3, "at": "q = (2/15, 0, 0)", "equivalent_wavevectors": 6, "frequency_cm-1": 61, "speed_km_per_s": 4.8, "lifetime_ps": 18, "percent_of_heat": 1.3}, {"branch": 3, "at": "q = (2/15, 2/15, 1/15)", "equivalent_wavevectors": 24, "frequency_cm-1": 93, "speed_km_per_s": 4.1, "lifetime_ps": 7.0, "percent_of_heat": 1.3}, {"branch": 2, "at": "q = (1/15, 1/15, 0)", "equivalent_wavevectors": 12, "frequency_cm-1": 31, "speed_km_per_s": 3.7, "lifetime_ps": 12, "percent_of_heat": 1.2}], "heat_capacity_weighted_anharmonic_linewidth_percent_of_frequency": 1.6, "cubic_forces_at_classical_thermal_displacements_percent_of_harmonic": 19, "four_phonon_percent_of_heat_carrying_phonons_scattering": 17, "tunnelling_percent_of_conductivity": 3}, "structure": {"cell": {"a": 3.806}, "sites": [["Cr", "1a", 0, 0, 0], ["Ir", "3c", 0, 0.5, 0.5]], "relaxed_in": "r²SCAN", "starting_structure": "a calculated one from the Materials Project"}, "ground_state": {"method": "r²SCAN", "program": "dft", "energy_above_hull_meV_per_atom": 0, "magnetic_order": "ferromagnetic"}, "notes_on_the_results": {"notes": ["The conductivity would be 34% higher without four-phonon scattering, and 3% lower in the relaxation-time approximation.", "Our own correction for the longest sound waves, which phono3py's mesh samples poorly, gives 6% of the conductivity.", "A separate calculation of its harmonic spectrum, by frozen waves, found no imaginary mode at its own wavevectors."]}, "run_times": {"this_property": ["Drawing of randomly displaced supercells: 1 s on 4 vCPUs (AMD EPYC).", "r²SCAN single point, 76 runs (spin-polarised): from 24 s (16 atoms, 75 k-points) to 5.1 min (32 atoms, 96 k-points) on 16 vCPUs, summing to 2.2 h.", "phono3py and FourPhonon, phonon Boltzmann transport with three-phonon scattering and randomly sampled four-phonon processes, after a fit of force constants to given forces (4 atoms, 3,375 three-phonon q-points): 87 s on 16 vCPUs (AMD EPYC).", "Together these used 35 vCPU-hours."]}}